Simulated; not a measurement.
{"series": "Responses to fields and strains: AlN with n Mg on cation sites and n Si on cation sites, in a cell of 48 formula units, stress-free", "what_changes": "the number n", "about": "These values are gathered from the members' own records, and the series may have further members that aren't given here. A pair of members is compared in the methods that have both. The methods disagree on it if two put it in opposite orders, each by more than any stated margin, and it's otherwise too close to tell if one is within that margin. Signs are counted likewise. A percentage is null where the mean size is within the margin. Agreement between methods doesn't show that they're right.", "quantities": [{"quantity": "the wurtzite phase's static permittivity along c", "methods_and_checks": ["DFT, for one domain at 0 K, from structures that the learned potential PET-MAD proposed. Each functional has its own relaxations. Against measurements, the static permittivity of stress-free cells in r²SCAN+rVV10 had errors of −35 to +15% (9 values) in AlN and its alloys."], "members": [{"member": "n = 0 (Al48N48)", "r²SCAN+rVV10": 9.15, "r²SCAN": 9.17, "PBEsol": 9.79, "LDA": 9.53, "HSE06": 9.15}, {"member": "n = 2 (Al44Mg2Si2N48)", "r²SCAN+rVV10": 9.19, "r²SCAN": 9.21, "PBEsol": 9.85, "LDA": 9.58, "HSE06": 9.19}, {"member": "n = 4 (Al40Mg4Si4N48)", "r²SCAN+rVV10": 9.31, "r²SCAN": 9.34, "PBEsol": 9.99, "LDA": 9.73, "HSE06": 9.31}, {"member": "n = 6 (Al36Mg6Si6N48)", "r²SCAN+rVV10": 9.37, "r²SCAN": 9.4, "PBEsol": 10.06, "LDA": 9.79, "HSE06": 9.36}, {"member": "n = 8 (Al32Mg8Si8N48)", "r²SCAN+rVV10": 9.38, "r²SCAN": 9.41, "PBEsol": 10.06, "LDA": 9.78, "HSE06": 9.36}, {"member": "n = 12 (Al24Mg12Si12N48)", "r²SCAN+rVV10": 9.44, "r²SCAN": 9.47, "PBEsol": 10.13, "LDA": 9.85, "HSE06": 9.41}], "agreement": {"margin": 0.05, "all methods": {"on_each_member's_sign": {"agree": 6, "disagree": 0}, "on_each_pair's_order": {"agree": 9, "disagree": 0, "too_close_to_tell": 6}}, "r²SCAN against r²SCAN+rVV10": {"on_each_member's_sign": {"agree": 6, "disagree": 0}, "on_each_pair's_order": {"agree": 13, "disagree": 0, "too_close_to_tell": 2}, "mean_difference": 0.0267, "mean_absolute_difference_as_percent_of_the_mean_size": 0.3, "mean_absolute_difference_in_changes_between_members_as_percent_of_their_mean_size": 3.8}, "PBEsol against r²SCAN+rVV10": {"on_each_member's_sign": {"agree": 6, "disagree": 0}, "on_each_pair's_order": {"agree": 13, "disagree": 0, "too_close_to_tell": 2}, "mean_difference": 0.673, "mean_absolute_difference_as_percent_of_the_mean_size": 7.2, "mean_absolute_difference_in_changes_between_members_as_percent_of_their_mean_size": 16.3}, "LDA against r²SCAN+rVV10": {"on_each_member's_sign": {"agree": 6, "disagree": 0}, "on_each_pair's_order": {"agree": 12, "disagree": 0, "too_close_to_tell": 3}, "mean_difference": 0.403, "mean_absolute_difference_as_percent_of_the_mean_size": 4.3, "mean_absolute_difference_in_changes_between_members_as_percent_of_their_mean_size": 14.4}, "HSE06 against r²SCAN+rVV10": {"on_each_member's_sign": {"agree": 6, "disagree": 0}, "on_each_pair's_order": {"agree": 9, "disagree": 0, "too_close_to_tell": 6}, "mean_difference": -0.01, "mean_absolute_difference_as_percent_of_the_mean_size": 0.1, "mean_absolute_difference_in_changes_between_members_as_percent_of_their_mean_size": 10.6}}}, {"quantity": "the wurtzite phase's e33, in C/m²", "methods_and_checks": ["DFT, for one domain at 0 K, from structures that the learned potential PET-MAD proposed. Each functional has its own relaxations. Against measurements, the constants e of stress-free cells in r²SCAN+rVV10 had errors of −13 to +24% (14 values) in AlN and its alloys."], "members": [{"member": "n = 0 (Al48N48)", "r²SCAN+rVV10": 1.51, "r²SCAN": 1.46, "PBEsol": 1.59, "LDA": 1.64, "HSE06": 1.53}, {"member": "n = 2 (Al44Mg2Si2N48)", "r²SCAN+rVV10": 1.5, "r²SCAN": 1.45, "PBEsol": 1.57, "LDA": 1.63, "HSE06": 1.52}, {"member": "n = 4 (Al40Mg4Si4N48)", "r²SCAN+rVV10": 1.49, "r²SCAN": 1.44, "PBEsol": 1.57, "LDA": 1.64, "HSE06": 1.5}, {"member": "n = 6 (Al36Mg6Si6N48)", "r²SCAN+rVV10": 1.48, "r²SCAN": 1.43, "PBEsol": 1.55, "LDA": 1.62, "HSE06": 1.49}, {"member": "n = 8 (Al32Mg8Si8N48)", "r²SCAN+rVV10": 1.44, "r²SCAN": 1.39, "PBEsol": 1.51, "LDA": 1.58, "HSE06": 1.45}, {"member": "n = 12 (Al24Mg12Si12N48)", "r²SCAN+rVV10": 1.48, "r²SCAN": 1.42, "PBEsol": 1.54, "LDA": 1.61, "HSE06": 1.48}], "agreement": {"margin": 0.015, "all methods": {"on_each_member's_sign": {"agree": 6, "disagree": 0}, "on_each_pair's_order": {"agree": 8, "disagree": 0, "too_close_to_tell": 7}}, "r²SCAN against r²SCAN+rVV10": {"on_each_member's_sign": {"agree": 6, "disagree": 0}, "on_each_pair's_order": {"agree": 10, "disagree": 0, "too_close_to_tell": 5}, "mean_difference": -0.0517, "mean_absolute_difference_as_percent_of_the_mean_size": 3.5, "mean_absolute_difference_in_changes_between_members_as_percent_of_their_mean_size": 11.9}, "PBEsol against r²SCAN+rVV10": {"on_each_member's_sign": {"agree": 6, "disagree": 0}, "on_each_pair's_order": {"agree": 10, "disagree": 0, "too_close_to_tell": 5}, "mean_difference": 0.0717, "mean_absolute_difference_as_percent_of_the_mean_size": 4.8, "mean_absolute_difference_in_changes_between_members_as_percent_of_their_mean_size": 31.0}, "LDA against r²SCAN+rVV10": {"on_each_member's_sign": {"agree": 6, "disagree": 0}, "on_each_pair's_order": {"agree": 8, "disagree": 0, "too_close_to_tell": 7}, "mean_difference": 0.137, "mean_absolute_difference_as_percent_of_the_mean_size": 9.2, "mean_absolute_difference_in_changes_between_members_as_percent_of_their_mean_size": 33.3}, "HSE06 against r²SCAN+rVV10": {"on_each_member's_sign": {"agree": 6, "disagree": 0}, "on_each_pair's_order": {"agree": 10, "disagree": 0, "too_close_to_tell": 5}, "mean_difference": 0.0117, "mean_absolute_difference_as_percent_of_the_mean_size": 0.8, "mean_absolute_difference_in_changes_between_members_as_percent_of_their_mean_size": 31.0}}}, {"quantity": "the wurtzite phase's d33 with its plane clamped, in pm/V", "methods_and_checks": ["DFT, for one domain at 0 K, from structures that the learned potential PET-MAD proposed. Each functional has its own relaxations. Against measurements, the constants d of stress-free cells in r²SCAN+rVV10 had errors of −22 to +28% (9 values) in AlN and its alloys."], "members": [{"member": "n = 0 (Al48N48)", "r²SCAN+rVV10": 3.92, "r²SCAN": 3.81, "PBEsol": 4.48, "LDA": 4.43, "HSE06": 4.02}, {"member": "n = 2 (Al44Mg2Si2N48)", "r²SCAN+rVV10": 3.97, "r²SCAN": 3.85, "PBEsol": 4.53, "LDA": 4.48, "HSE06": 4.05}, {"member": "n = 4 (Al40Mg4Si4N48)", "r²SCAN+rVV10": 4.1, "r²SCAN": 3.97, "PBEsol": 4.7, "LDA": 4.68, "HSE06": 4.18}, {"member": "n = 6 (Al36Mg6Si6N48)", "r²SCAN+rVV10": 4.2, "r²SCAN": 4.05, "PBEsol": 4.78, "LDA": 4.77, "HSE06": 4.25}, {"member": "n = 8 (Al32Mg8Si8N48)", "r²SCAN+rVV10": 4.15, "r²SCAN": 4.01, "PBEsol": 4.72, "LDA": 4.71, "HSE06": 4.19}, {"member": "n = 12 (Al24Mg12Si12N48)", "r²SCAN+rVV10": 4.39, "r²SCAN": 4.25, "PBEsol": 4.96, "LDA": 4.94, "HSE06": 4.43}], "agreement": {"margin": 0.05, "all methods": {"on_each_member's_sign": {"agree": 6, "disagree": 0}, "on_each_pair's_order": {"agree": 12, "disagree": 0, "too_close_to_tell": 3}}, "r²SCAN against r²SCAN+rVV10": {"on_each_member's_sign": {"agree": 6, "disagree": 0}, "on_each_pair's_order": {"agree": 12, "disagree": 0, "too_close_to_tell": 3}, "mean_difference": -0.132, "mean_absolute_difference_as_percent_of_the_mean_size": 3.2, "mean_absolute_difference_in_changes_between_members_as_percent_of_their_mean_size": 8.7}, "PBEsol against r²SCAN+rVV10": {"on_each_member's_sign": {"agree": 6, "disagree": 0}, "on_each_pair's_order": {"agree": 12, "disagree": 0, "too_close_to_tell": 3}, "mean_difference": 0.573, "mean_absolute_difference_as_percent_of_the_mean_size": 13.9, "mean_absolute_difference_in_changes_between_members_as_percent_of_their_mean_size": 8.4}, "LDA against r²SCAN+rVV10": {"on_each_member's_sign": {"agree": 6, "disagree": 0}, "on_each_pair's_order": {"agree": 12, "disagree": 0, "too_close_to_tell": 3}, "mean_difference": 0.547, "mean_absolute_difference_as_percent_of_the_mean_size": 13.3, "mean_absolute_difference_in_changes_between_members_as_percent_of_their_mean_size": 17.5}, "HSE06 against r²SCAN+rVV10": {"on_each_member's_sign": {"agree": 6, "disagree": 0}, "on_each_pair's_order": {"agree": 12, "disagree": 0, "too_close_to_tell": 3}, "mean_difference": 0.065, "mean_absolute_difference_as_percent_of_the_mean_size": 1.6, "mean_absolute_difference_in_changes_between_members_as_percent_of_their_mean_size": 14.6}}}, {"quantity": "the wurtzite phase's thickness coupling kt², in %", "methods_and_checks": ["DFT, for one domain at 0 K, from structures that the learned potential PET-MAD proposed. Each functional has its own relaxations. Against measurements, the coupling of stress-free cells in r²SCAN+rVV10 had errors of −4 to +94% (7 values) in AlN and its alloys."], "members": [{"member": "n = 0 (Al48N48)", "r²SCAN+rVV10": 6.8, "r²SCAN": 6.4, "PBEsol": 7.6, "LDA": 7.9, "HSE06": 7.1}, {"member": "n = 2 (Al44Mg2Si2N48)", "r²SCAN+rVV10": 6.8, "r²SCAN": 6.4, "PBEsol": 7.6, "LDA": 7.9, "HSE06": 7.0}, {"member": "n = 4 (Al40Mg4Si4N48)", "r²SCAN+rVV10": 6.9, "r²SCAN": 6.5, "PBEsol": 7.7, "LDA": 8.2, "HSE06": 7.1}, {"member": "n = 6 (Al36Mg6Si6N48)", "r²SCAN+rVV10": 7.0, "r²SCAN": 6.5, "PBEsol": 7.7, "LDA": 8.2, "HSE06": 7.1}, {"member": "n = 8 (Al32Mg8Si8N48)", "r²SCAN+rVV10": 6.7, "r²SCAN": 6.3, "PBEsol": 7.4, "LDA": 7.9, "HSE06": 6.8}, {"member": "n = 12 (Al24Mg12Si12N48)", "r²SCAN+rVV10": 7.2, "r²SCAN": 6.7, "PBEsol": 7.8, "LDA": 8.4, "HSE06": 7.3}], "agreement": {"margin": 0.15, "all methods": {"on_each_member's_sign": {"agree": 6, "disagree": 0}, "on_each_pair's_order": {"agree": 5, "disagree": 0, "too_close_to_tell": 10}}, "r²SCAN against r²SCAN+rVV10": {"on_each_member's_sign": {"agree": 6, "disagree": 0}, "on_each_pair's_order": {"agree": 7, "disagree": 0, "too_close_to_tell": 8}, "mean_difference": -0.433, "mean_absolute_difference_as_percent_of_the_mean_size": 6.3, "mean_absolute_difference_in_changes_between_members_as_percent_of_their_mean_size": 25.0}, "PBEsol against r²SCAN+rVV10": {"on_each_member's_sign": {"agree": 6, "disagree": 0}, "on_each_pair's_order": {"agree": 5, "disagree": 0, "too_close_to_tell": 10}, "mean_difference": 0.733, "mean_absolute_difference_as_percent_of_the_mean_size": 10.6, "mean_absolute_difference_in_changes_between_members_as_percent_of_their_mean_size": 43.7}, "LDA against r²SCAN+rVV10": {"on_each_member's_sign": {"agree": 6, "disagree": 0}, "on_each_pair's_order": {"agree": 9, "disagree": 0, "too_close_to_tell": 6}, "mean_difference": 1.18, "mean_absolute_difference_as_percent_of_the_mean_size": 17.1, "mean_absolute_difference_in_changes_between_members_as_percent_of_their_mean_size": 40.6}, "HSE06 against r²SCAN+rVV10": {"on_each_member's_sign": {"agree": 6, "disagree": 0}, "on_each_pair's_order": {"agree": 7, "disagree": 0, "too_close_to_tell": 8}, "mean_difference": 0.167, "mean_absolute_difference_as_percent_of_the_mean_size": 2.4, "mean_absolute_difference_in_changes_between_members_as_percent_of_their_mean_size": 43.8}}}, {"quantity": "the wurtzite phase's C33, in GPa", "methods_and_checks": ["DFT, for one domain at 0 K, from structures that the learned potential PET-MAD proposed. Each functional has its own relaxations. Against measurements, the stiffness of stress-free cells in r²SCAN+rVV10 had errors of −16 to +14% (19 values) in AlN and its alloys."], "members": [{"member": "n = 0 (Al48N48)", "r²SCAN+rVV10": 384.0, "r²SCAN": 384.0, "PBEsol": 354.0, "LDA": 371.0, "HSE06": 381.0}, {"member": "n = 2 (Al44Mg2Si2N48)", "r²SCAN+rVV10": 378.0, "r²SCAN": 377.0, "PBEsol": 348.0, "LDA": 364.0, "HSE06": 374.0}, {"member": "n = 4 (Al40Mg4Si4N48)", "r²SCAN+rVV10": 363.0, "r²SCAN": 362.0, "PBEsol": 334.0, "LDA": 349.0, "HSE06": 359.0}, {"member": "n = 6 (Al36Mg6Si6N48)", "r²SCAN+rVV10": 353.0, "r²SCAN": 352.0, "PBEsol": 325.0, "LDA": 341.0, "HSE06": 350.0}, {"member": "n = 8 (Al32Mg8Si8N48)", "r²SCAN+rVV10": 348.0, "r²SCAN": 347.0, "PBEsol": 321.0, "LDA": 336.0, "HSE06": 345.0}, {"member": "n = 12 (Al24Mg12Si12N48)", "r²SCAN+rVV10": 336.0, "r²SCAN": 335.0, "PBEsol": 310.0, "LDA": 326.0, "HSE06": 335.0}], "agreement": {"margin": 1.5, "all methods": {"on_each_member's_sign": {"agree": 6, "disagree": 0}, "on_each_pair's_order": {"agree": 15, "disagree": 0}}, "r²SCAN against r²SCAN+rVV10": {"on_each_member's_sign": {"agree": 6, "disagree": 0}, "on_each_pair's_order": {"agree": 15, "disagree": 0}, "mean_difference": -0.833, "mean_absolute_difference_as_percent_of_the_mean_size": 0.2, "mean_absolute_difference_in_changes_between_members_as_percent_of_their_mean_size": 1.5}, "PBEsol against r²SCAN+rVV10": {"on_each_member's_sign": {"agree": 6, "disagree": 0}, "on_each_pair's_order": {"agree": 15, "disagree": 0}, "mean_difference": -28.3, "mean_absolute_difference_as_percent_of_the_mean_size": 7.9, "mean_absolute_difference_in_changes_between_members_as_percent_of_their_mean_size": 8.8}, "LDA against r²SCAN+rVV10": {"on_each_member's_sign": {"agree": 6, "disagree": 0}, "on_each_pair's_order": {"agree": 15, "disagree": 0}, "mean_difference": -12.5, "mean_absolute_difference_as_percent_of_the_mean_size": 3.5, "mean_absolute_difference_in_changes_between_members_as_percent_of_their_mean_size": 7.9}, "HSE06 against r²SCAN+rVV10": {"on_each_member's_sign": {"agree": 6, "disagree": 0}, "on_each_pair's_order": {"agree": 15, "disagree": 0}, "mean_difference": -3.0, "mean_absolute_difference_as_percent_of_the_mean_size": 0.8, "mean_absolute_difference_in_changes_between_members_as_percent_of_their_mean_size": 5.3}}}]}